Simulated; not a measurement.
{"formula": "DyCo(CN)6", "space_group": "P6_3/mmc", "property": "elastic stiffness", "method": {"name": "r²SCAN, from the stresses under strains of about 1% with the atoms relaxed, at 0 K", "program": "our DFT code", "known_error": "In our tests of r²SCAN on semiconductors and insulators without moments, the bulk modulus was typically 6% from the measured one (167 crystals), and the shear modulus 4%, mostly too high (57)."}, "notes": ["The constants are the independent ones, in Voigt's notation, with x along a and y in the plane of a and b.", "The first three moduli are a polycrystal's, as Hill's means of Reuss's and Voigt's bounds, and they give the sound speeds and the Debye temperature. The hydrostatic bulk modulus is a single crystal's, in the limit of zero pressure. The minimum conductivity is Cahill's estimate of what vibrations alone would carry in the same solid fully disordered, at high temperature, and isn't the crystal's.", "An elastically stable crystal can still have unstable vibrations.", "With 4f held in the core, any softening from those electrons' order or their response to a strain is left out. In our tests on 19 such crystals of trivalent lanthanides, eight of them elements, the bulk modulus was typically 4% from the measured one.", "The remaining notes are on the crystal's structure and ground state.", "Dy is calculated as trivalent, with its 4f electrons held in the core, so their moment and levels are left out. Its PAW file is pslibrary's, regenerated with an added f projector that was set by agreement with VASP.", "The gap in r²SCAN is usually too narrow, but the 4f levels that are left out, above all Pr's and Tb's, can really lie inside a wide gap, and make the real one narrower still.", "r²SCAN puts the magnetic metals Cr, Fe and Co too low in energy beside many of their compounds, so this crystal's energy above the hull may be too high."], "caution": "Some of these results are doubtful; see the notes after them.", "structure": {"cell": {"a": 7.413, "c": 12.983}, "sites": [["Dy", "2c", "1/3", "2/3", 0.25], ["Co", "2a", 0, 0, 0], ["C", "12k", 0.1183, 0.2366, 0.0834], ["N", "12k", 0.191, 0.382, 0.1362]], "relaxed_in": "r²SCAN", "starting_structure": "a measured one from the Crystallography Open Database"}, "values": {"bulk_modulus_GPa": 57.0, "shear_modulus_GPa": 16.0, "young_modulus_GPa": 43.8, "poisson_ratio": 0.37, "elastically_stable": true, "elastic_constants_GPa": {"C11": 62.7, "C12": 48.4, "C13": 56.2, "C33": 79.9, "C44": 41.9}, "density_g_per_cm3": 2.03, "hydrostatic_bulk_modulus_GPa": 55.5, "bulk_modulus_bounds_GPa": [55.5, 58.5], "shear_modulus_bounds_GPa": [10.8, 21.2], "universal_anisotropy_index": 4.9, "bulk_over_shear_modulus": 3.57, "young_moduli_along_x_y_z_GPa": [19.8, 19.8, 23.0], "linear_compressibilities_along_x_y_z_per_TPa": [9.26, 9.26, -0.51], "longitudinal_sound_speed_km_per_s": 6.21, "transverse_sound_speed_km_per_s": 2.81, "mean_sound_speed_km_per_s": 3.16, "debye_temperature_K": 336, "minimum_lattice_thermal_conductivity_W_per_m_K": 0.84}, "ground_state": {"method": "r²SCAN", "program": "our DFT code", "energy_above_hull_meV_per_atom": 237, "magnetic_order_without_4f_moments": "none"}, "notes_on_the_results": {"notes": ["The crystal is so anisotropic that its polycrystal's shear modulus, and what follows from that, is only a rough guide."]}, "run_times": {"this_property": ["Our DFT code, r²SCAN relaxation in a fixed cell for the elastic constants, 5 runs (28 atoms, 48 k-points): from 9 s (1 step) to 48 s (6 steps) on 16 vCPUs (AMD EPYC), summing to 2.3 min."]}}